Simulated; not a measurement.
{"formula": "Ba2Sr2Bi2S", "space_group": "I4/mmm", "property": "Seebeck coefficient against doping and temperature", "of": {"carriers": "electrons"}, "method": {"name": "Boltzmann equation at a constant relaxation time, on HSE06's bands with spin–orbit coupling", "program": "The DFT code and BoltzTraP2 26.3.1", "known_error": "In our tests on 16 doped crystals with gaps under 1 eV in r²SCAN, it missed 66 measured coefficients by 20 μV/K in the median, and nine in ten by under 70. Our tests had bands that were fitted to HSE06's levels at fewer k-points. Our checks add no k-points between the lines that a note describes, so a value can occasionally be off by several times what they show, above all where many bands cross near an edge, as in a supercell."}, "notes": ["Each mass is that of one parabolic band with as many electrons and the same conductivity or Seebeck coefficient. Those are of the electrons alone, and count the undoped crystal's own among them.", "The values without an axis are for grains of all orientations side by side.", "While one sign of carrier conducts, the coefficient depends on how the relaxation time changes with energy, and not on its length. The second set of values has scattering in proportion to the density of states, which in doped crystals missed measurements by more, nearly always falling short, and sometimes had the wrong sign.", "Doping only moves the Fermi level in the static crystal's bands, which is crude at 10²¹ per cm³. Phonon drag and polarons are left out, and whether the crystal can be so doped or so heated isn't calculated.", "The remaining notes are on the crystal's structure and ground state.", "The ground state's two gaps alone don't show whether spin–orbit coupling has inverted the bands.", "Without spin–orbit coupling, the gap in r²SCAN+rVV10 of a compound of Pb, Bi or Po can be far wider than the real one, as it is in PbTe and Bi₂Te₃.", "With spin–orbit coupling a gap in r²SCAN+rVV10 is usually too narrow, unless the bands are inverted, so it needn't be nearer the real one than the gap without."], "caution": "Some of these results are doubtful; see the notes after them.", "structure": {"cell": {"a": 5.515, "c": 18.292}, "sites": [["Ba", "4e", 0, 0, 0.1749], ["Sr", "4c", 0, 0.5, 0], ["Bi", "4e", 0, 0, 0.3694], ["S", "2a", 0, 0, 0]], "relaxed_in": "r²SCAN+rVV10", "starting_structure": "a calculated one from the Alexandria database"}, "values": {"net_doping_per_cm3": [1e+18, 1e+19, 1e+20, 1e+21], "seebeck_coefficient_microvolt_per_K": {"300 K": [-335, -156, -53, null], "600 K": [-433, -249, -106, null], "900 K": [-218, -308, -155, null]}, "seebeck_coefficient_with_scattering_by_density_of_states_microvolt_per_K": {"300 K": [-280, -104, -7, null], "600 K": [-366, -178, -33, null], "900 K": [-293, -229, -68, null]}, "seebeck_coefficient_by_axis_microvolt_per_K": {"a": {"300 K": [-334, -155, -54, null], "600 K": [-434, -249, -108, null], "900 K": [-239, -309, -155, null]}, "c": {"300 K": [null, -162, -44, null], "600 K": [-426, -247, -91, null], "900 K": [null, -295, -152, null]}}, "conductivity_over_relaxation_time_1e18_per_ohm_m_s": {"300 K": [0.11, 1.0, 7.4, null], "600 K": [0.092, 0.88, 6.9, null], "900 K": [0.17, 0.76, 6.2, null]}, "conductivity_over_relaxation_time_by_axis_1e18_per_ohm_m_s": {"a": {"300 K": [0.15, 1.4, 10, null], "600 K": [0.13, 1.2, 9.4, null], "900 K": [0.22, 1.0, 8.6, null]}, "c": {"300 K": [null, 0.27, 2.1, null], "600 K": [0.024, 0.23, 1.8, null], "900 K": [0.055, 0.2, 1.6, null]}}, "undoped_seebeck_coefficient_microvolt_per_K": {"300 K": null, "600 K": -51, "900 K": -46}, "undoped_seebeck_coefficient_with_scattering_by_density_of_states_microvolt_per_K": {"300 K": null, "600 K": -345, "900 K": -228}, "undoped_seebeck_coefficient_by_axis_microvolt_per_K": {"a": {"300 K": -217, "600 K": -96, "900 K": -75}, "c": {"300 K": null, "600 K": null, "900 K": 146}}, "undoped_conductivity_over_relaxation_time_1e18_per_ohm_m_s": {"300 K": 1.3e-05, "600 K": 0.012, "900 K": 0.14}, "undoped_conductivity_over_relaxation_time_by_axis_1e18_per_ohm_m_s": {"a": {"300 K": 1.6e-05, "600 K": 0.015, "900 K": 0.19}, "c": {"300 K": null, "600 K": 0.0049, "900 K": 0.055}}, "undoped_carriers_of_each_sign_per_cm3": {"300 K": 64000000000000.0, "600 K": 7.2e+16, "900 K": 1.1e+18}, "fermi_level_above_the_conduction_band_bottom_eV": {"300 K": [-0.03, 0.04, 0.21, null], "600 K": [-0.13, 0.0, 0.18, null], "900 K": [-0.22, -0.08, 0.15, null]}, "conductivity_mass_in_electron_masses": {"300 K": [0.26, 0.27, 0.38, null], "600 K": [0.31, 0.32, 0.41, null], "900 K": [0.37, 0.38, 0.45, null]}, "seebeck_mass_in_electron_masses": {"300 K": [0.29, 0.3, 0.39, null], "600 K": [0.33, 0.34, 0.42, null], "900 K": [0.38, 0.39, 0.46, null]}, "highest_power_factor_over_relaxation_time_1e10_W_per_m_K2_s": {"300 K": 2.5, "600 K": 8.0, "900 K": 17}, "doping_at_that_power_factor_per_cm3": {"300 K": 1e+19, "600 K": 3e+20, "900 K": 9e+20}, "seebeck_coefficient_at_that_power_factor_microvolt_per_K": {"300 K": -136, "600 K": -74, "900 K": -72}, "with_a_coefficient_of_at_least_100_microvolt_per_K": {"highest_power_factor_over_relaxation_time_1e10_W_per_m_K2_s": {"600 K": 7.8, "900 K": 17}, "doping_at_that_power_factor_per_cm3": {"600 K": 1e+20, "900 K": 3e+20}, "seebeck_coefficient_at_that_power_factor_microvolt_per_K": {"600 K": -100, "900 K": -101}}, "gap_of_these_bands_eV": 0.6}, "ground_state": {"method": "r²SCAN+rVV10", "program": "dft", "energy_above_hull_meV_per_atom": 17, "magnetic_order": "none"}, "notes_on_the_results": {"notes": ["HSE06's levels were calculated at every k-point. A rough fit to them, from r²SCAN's bands, served only to choose the first of those k-points.", "The bands have a gap of 0.60 eV, against a gap of 0.48 eV in r²SCAN with spin–orbit coupling.", "Within 0.3 eV of their bottom, the conduction bands have minima at the zone-boundary point k = (0, 0, 1) (one valley) and at Γ (one valley, 0.19 eV higher). Here k is in the reciprocal axes of the conventional cell. Valleys with a barrier of under 15 meV between them count as one. Where two bands cross, the interpolation can make the crossing look like a valley.", "The sums count the calculated bands' states within 1.2 eV of the band edges, with BoltzTraP2's limit on the Fermi function's argument (fd._FD_XMAX) set to 60. For the second set, our script finds the mean squared velocity at each energy in bins of 0.005 meV, on up to eight randomly shifted k-meshes.", "BoltzTraP2 interpolated the bands from 184 k-points that symmetry leaves distinct, and misses further points near the edges by about 1 meV. The crystal's lattice planes lie up to 9.1 Å apart, so each k-point near a band edge was put on a line of 12 across the zone, at right angles to those planes. As a check, the sums were repeated with lines of half as many, and with a Fourier series that is smoother from one line to the next, each time with other random shifts. That changes the given tables of Seebeck coefficients and conductivities by 5% or less, with a coefficient's size taken as at least 86 μV/K and at most 500. Any that it changes by over 5%, or doesn't give, is null, as is an axis's coefficient wherever its conductivity is. So is any mass or power factor that rests on one, or itself changes by over 10%, or whose best doping isn't settled.", "The undoped crystal's own electrons and holes change the coefficient by 10 μV/K or more up to 10¹⁸ per cm³ at 900 K, and the second set's often at heavier doping and lower temperature too. Those values hang on the gap, and on giving electrons and holes the same relaxation time.", "The undoped values hang on the gap, and the coefficient above all on the assumption that electrons and holes have the same relaxation time. At 300 and 600 K they hold only for a perfect crystal, since a real one's defects can outnumber so few carriers.", "A Seebeck coefficient is also null where the Fermi level would lie over 0.5 eV beyond the gap, which wasn't calculated.", "The highest power factor is sought among the dopings of 10¹⁷ to 10²¹ per cm³ that give the coefficient the carriers' own sign, and leave the Fermi level within 0.5 eV of the gap. At 900 K it is still rising at one of those limits. At 600 and 900 K its coefficient is under 100 μV/K in size, so the carriers' own conduction of heat would leave a poor thermoelectric."]}, "run_times": {"this_property": ["r²SCAN single point, 2 runs (7 atoms): 9 s (32 k-points) and 13 s (147 k-points) on 4 vCPUs (AMD EPYC).", "r²SCAN single point with band energies, 4 runs (7 atoms, 100 k-points): from 12 s (bands at 6 k-points) to 22 s (bands at 59 k-points) on 4 vCPUs (AMD EPYC), summing to 60 s.", "r²SCAN+SOC single point with band energies, 4 runs (7 atoms, 64 k-points): from 11 s (bands at 43 k-points) to 21 s (bands at 26 k-points) on 16 vCPUs, summing to 65 s.", "r²SCAN+SOC single point with band energies, 2 runs (7 atoms, 64 k-points): 21 s (bands at 6 k-points) and 27 s (bands at 7 k-points) on 4 vCPUs (Intel Xeon).", "Gaussian-process model of a hybrid's correction to the bands, 4 runs: 1 s each on 4 vCPUs (AMD EPYC), summing to 4 s.", "HSE06+SOC single point with band energies, 3 runs (7 atoms, 25 k-points, light settings): from 97 s to 2.0 min (both of those: bands at 14 k-points) on 16 vCPUs (Intel Xeon), summing to 5.6 min.", "HSE06+SOC single point with band energies, 2 runs (7 atoms, 25 k-points, light settings): 12 min (bands at 114 k-points) and 16 min (bands at 90 k-points) on 16 vCPUs (Intel Xeon).", "BoltzTraP2, band interpolation and Boltzmann transport, 3 runs (7 atoms, 9 bands): from 11 s (184 irreducible k-points) to 14 s (139 irreducible k-points) on 4 vCPUs (AMD EPYC), summing to 38 s.", "BoltzTraP2, band interpolation and search for valleys (7 atoms, 9 bands, 94 irreducible k-points): 5 s on 4 vCPUs (AMD EPYC).", "Together these used 9.4 vCPU-hours."]}}